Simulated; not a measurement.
{"formula": "SrAgPb2Cl8", "space_group": "P2/m", "property": "electric field gradients and quadrupole couplings", "method": {"name": "r²SCAN+rVV10", "program": "dft", "known_error": "In our tests on 74 crystals, 83 quadrupole couplings of various elements lay typically 10% from the measured ones, and within 25% four times in five, though small ones can be far off."}, "notes": ["The gradients are for atoms at rest. Vzz is the tensor's principal value of largest size. A coupling is the size of eQVzz/h, for the isotope's tabulated quadrupole moment Q (Stone, IAEA, INDC(NDS)-0833, 2021). A site's number counts its element's sites in the structure's order.", "Spin–orbit coupling is left out, which can move the gradients at and beside Pb. In our tests it moved some heavy elements' by next to nothing, and Bi's in Bi₂Se₃ by over half.", "We haven't compared a gradient at Pb with measurement, so the known error doesn't cover it."], "caution": "Some of these results are doubtful; see the notes after them.", "structure": {"cell": {"a": 6.39, "b": 8.421, "c": 6.6, "beta": 92.58}, "sites": [["Ag", "1a", 0, 0, 0], ["Sr", "1b", 0, 0.5, 0], ["Pb", "2l", 0.5, 0.2394, 0.5], ["Cl", "2m", 0.2539, 0, 0.6516], ["Cl", "2n", 0.2512, 0.5, 0.6533], ["Cl", "4o", 0.234, 0.2204, 0.1442]], "relaxed_in": "r²SCAN+rVV10", "starting_structure": "a calculated one from the Alexandria database"}, "values": {"sites": {"Ag": {"Vzz_1e21_V_per_m2": -6.85, "asymmetry": 0.06}, "Sr": {"Vzz_1e21_V_per_m2": 5.17, "asymmetry": 0.1, "isotope": "87Sr", "quadrupole_coupling_size_MHz": 38.1, "highest_NQR_line_MHz": 6.35}, "Pb": {"Vzz_1e21_V_per_m2": -6.95, "asymmetry": 0.48}, "Cl1": {"Vzz_1e21_V_per_m2": -10.0, "asymmetry": 0.22, "Vzz_axis": "at 86° to its shortest bond (to Pb)", "isotope": "35Cl", "quadrupole_coupling_size_MHz": 19.8, "highest_NQR_line_MHz": 9.96}, "Cl2": {"Vzz_1e21_V_per_m2": -5.01, "asymmetry": 0.01, "Vzz_axis": "at 78° to its shortest bond (to Sr)", "isotope": "35Cl", "quadrupole_coupling_size_MHz": 9.91, "highest_NQR_line_MHz": 4.95}, "Cl3": {"Vzz_1e21_V_per_m2": 14.0, "asymmetry": 0.44, "Vzz_axis": "at 17° to its shortest bond (to Ag)", "isotope": "35Cl", "quadrupole_coupling_size_MHz": 27.7, "highest_NQR_line_MHz": 14.3}}}, "ground_state": {"method": "r²SCAN+rVV10", "program": "dft", "energy_above_hull_meV_per_atom": 87, "magnetic_order": "none"}, "notes_on_the_results": {"notes": ["By Löwdin's projections, Cl1's p orbital along the axis of Vzz holds 1.94 electrons, and the two across it 1.76 each on average; Cl2's p orbital along the axis of Vzz holds 1.91 electrons, and the two across it 1.79 each on average; Cl3's p orbital along the axis of Vzz holds 1.68 electrons, and the two across it 1.89 each on average. These counts move charge from anions to cations, so they compare only between sites with like neighbours, and to about 0.03 electron. In our tests such counts followed large changes of a gradient, but not always those of about 10%.", "At Ag, Sr and Pb, a coarser mesh of k-points may change the gradient by up to a quarter, or by 0.04 × 10²¹ V/m² where it is small.", "The remaining notes are on the crystal's structure and ground state.", "The ground state's Fermi level lies about 0.3 eV below a gap of about 3.5 eV, with 1 hole between them for every 12 atoms.", "In our runs, under 1% of the halogen-rich crystals that began from a measured structure were metals without moments. So the real crystal may distort, split its valences or take moments, and have a gap, though HSE06 seldom opened one in such a metal's own structure."]}, "run_times": {"this_property": ["r²SCAN+rVV10 single point with electric field gradients, 2 runs (12 atoms): 23 s (240 k-points) and 37 s (550 k-points) on 16 vCPUs (Intel Xeon).", "r²SCAN+rVV10 single point (12 atoms, 240 k-points): 20 s on 16 vCPUs (Intel Xeon).", "Together these used 21 vCPU-minutes."]}}